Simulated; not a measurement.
{"title": "A matched pair for the selective deposition of HfO₂: Hf(NMe₂)₄, with SiMe₂(NMe₂)₂ as the inhibitor, on TaN(100) and on HfO₂", "precursor": "Hf(NMe₂)₄ [tetrakis(dimethylamido)hafnium]", "inhibitor": "SiMe₂(NMe₂)₂ [bis(dimethylamino)dimethylsilane]", "co-reactant": "H₂O [water]", "series": ["Selective deposition: Hf(NMe₂)₄ [tetrakis(dimethylamido)hafnium], after SiMe₂(NMe₂)₂ [bis(dimethylamino)dimethylsilane], on two surfaces. The first is each member in turn, and the second is amorphous HfO₂ with 6.7 OH per nm²", "Selective deposition: Hf(NMe₂)₄ [tetrakis(dimethylamido)hafnium], after each inhibitor, on two surfaces. The first is bare cubic TaN(100), distorted, and the second is amorphous HfO₂ with 6.7 OH per nm²"], "method": "Plane-wave PAW DFT, on periodic slabs. Learned potentials quenched any glass and proposed the poses and paths, and r²SCAN+rVV10 refined the lowest, so it gives the structures, bond lengths and charges. The other functionals' energies are single points on those structures, with hybrids only where the slab has a gap. A lower pose or path may exist, and only a few sorts of first reaction were searched. On a layer those were up to three sorts at what is left of the surface, and one attack on the inhibitor.", "known_errors": "Such calculations failed our test of whether they predict a measured selectivity. A kinetic rule, which we fixed beforehand, turned their energies into a call of growth on one surface, on the other, or with no selectivity. It was right for 22 of 50 published cases (44%), where always saying “no selectivity” is right for 25. Of the 25 selective cases it got 6 and had 3 backwards, and it called 9 of the other 25 selective. Where all the functionals agreed it was right for 19 of 38. On 24 further cases it got 11, as does that same guess. This tests the slabs, the energies and that rule together, and says nothing of any one energy's accuracy. The simpler comparisons of rates that are given here weren't tested themselves, and neither they nor the methods' agreement should be read as a forecast of whether or where a film grows. Each surface is one small, ideal patch, which is taken to stay as it is. A rate is that of the most reactive site that was found, however scarce, so a face with few such sites can seem as reactive as one with many. Steps, grain boundaries, dirt, later reactions, the precursor's decomposition in the gas and the growth of nuclei are left out, so a ratio of first steps' rates isn't a film's selectivity. This method's transition states missed our check against measurements: r²SCAN+rVV10 put 18 of 19, mostly of small molecules on silicon and metals, lower against the gas than experiments do, and was off by 0.38 eV on average (76% of their mean size, or 3.7 decades in a rate at 250 °C), and rev-vdW-DF2 by 0.30 eV (59%). A second check judged r²SCAN+rVV10's mean errors by pass marks that we fixed beforehand. Its measurements are mostly of small molecules, and its desorptions mostly of weakly bound ones, near 200 K. The 55 free-energy barriers to desorption from metals were 22% off, mostly too high, which passes, but is no better than guessing one value for all (rev-vdW-DF2 was 30% off, mostly too low, and misses). Without Au and Ag r²SCAN+rVV10's error is 32%, which would miss. The 31 on bare oxides and graphite were 18% off, which passes (rev-vdW-DF2 was 29% off, and misses). The 20 prefactors of desorption were 1.5 decades off, mostly too high, which only just passes, but is no better than guessing one value for all. The 16 free-energy barriers to a first reaction on metals were 26% off, mostly too low, which misses (rev-vdW-DF2 was 26% off, mostly too low, and misses). The 14 free-energy barriers to a layer's decomposition on metals were 51% off, mostly too high, which misses, and is no better than guessing one value for all (rev-vdW-DF2 was 50% off, and misses). The worst was four times too high, in a perfect layer that left its fragments no free site, and 3 more layers gave no value. The 10 chances that a precursor reacts at a collision were 4.2 decades off, too high in 8, which misses, and is no better than guessing one value for all (rev-vdW-DF2 was 4.0 decades off, too high in 8, and misses). About half of those references are our estimates from the dose that saturates a face, whereas the calculation is for its best site. The 12 chances that H₂ or CH₄ reacts at a collision with a metal were 1.6 decades off, too high in 12, which passes (rev-vdW-DF2 was 1.0 decades off, too high in 10, and passes). The 43 full layers' densities were 27% off, which misses. On metals the outcome was right for 42 of 43 molecules that react on heating, and 18 of 27 that leave whole, which misses. Another 5 of its slowest cases hadn't ended. No rate was checked for a precursor of Mo, Ru or Hf, on a native oxide, or for any precursor on a layer. The TaN(100) slab isn't in its lowest form. The values here count from the slab as it was prepared, unless they say otherwise. We didn't test whether a state has taken a lower form. Our TaN(100) has only three planes, which may be too few. ", "definitions": "Energies are electronic ones, in eV, with no zero-point term. A binding energy, a top and a reaction energy count from the surface and the molecule apart, and are negative where they lie lower. A reaction's top is its highest saddle, or what stands in for one, and its products may lie higher still. Its barrier is that top above the whole molecule's bound state, as it's given. No barrier was searched between that state and the gas or a path's start, so the desorption barrier is taken as the binding's size. A reaction's values are those of the site where its path was followed, and its product may lie lower at another. A table of the fastest reaction's rates takes each method's own fastest at each temperature. But on a layer each reaction's way in from the gas was followed too, and gives the top where it's the harder step. A layer's loss counts from the intact layer, with any co-reactant apart. It's that of one of the better-held molecules, so a weaker one may go sooner, and the last ones later. A method that has no value for it is given r²SCAN+rVV10's in the fates. Those and the uptakes are a freshly dosed layer's, before any co-reactant. A star marks what is bound to the surface, and ·H a molecule or ligand that has taken up a hydrogen.", "rates": {"about": "Rates are by transition-state theory, from each named method's energies on r²SCAN+rVV10's structures, with a value for each temperature. The spread is the range of the methods' logarithms. rev-vdW-DF2 and optB88-vdW are close kin, so their agreement shows little. Gases are ideal, with their translation, rigid rotation, symmetry number and spin. Calculated vibrations are r²SCAN+rVV10's harmonic ones, of the whole molecule and of the surface's light atoms that it engages. A small imaginary one counts as real, and any under 50 cm⁻¹ is raised to that. Estimated vibrations come from a rule of ours, which turns a gas's rigid motions into soft vibrations and is fitted to calculated ones, so their prefactors are only typical ones. On 919 calculated states, most of them outside that fit, it misses the free energy's thermal part by 12% on average (about 13-fold in a rate at 280 °C), and by far more with bulky ligands, so it's shifted to match a like calculated state where there is one. For a bulky precursor that is bonded or reacting on an insulator's layer, that shift instead comes from fits of ours to how tightly its structure is held, made on about 4,000 calculated states. With each face left out in turn, they miss those states' thermal part by 5% on average (about threefold in a rate at 250 °C). They're less sure in the most crowded states, and at a top that is no saddle. On a conductor's layer the same fits are used, and are less sure, since they were made on insulators. They're corrected there by half of their mean miss on the clean face, for that precursor or else for others. Every site is taken to cover 0.2 nm², to match the calculated one, to ignore its neighbours and to trap each molecule that strikes it while it's empty. Desorption follows from that by detailed balance. “At once” marks a constant over kT/h, about 10¹³ s⁻¹, where this theory fails and no spread is given. A reaction's rate is how fast an unreacted site is converted for good, if that were its only reaction. A product can fall back until its by-product leaves, or until a further step uses it up, which is assumed to take a second. Only the time that a site spends unreacted is counted, so a rate can exceed that step's. A reaction with no barrier, whose product lies below the bound molecule, is taken straight from the gas, with no wait as that molecule, so its rate is an upper limit. A layer's group that leaves as a molecule counts as lost only once it's in the gas. An H atom that splits off an arriving molecule on a metal is assumed not to return. The rate includes the wait for a molecule, so it can't exceed the collisions, and methods that all reach that limit may still differ on the barrier. Tunnelling, other conformers and a weakly bound molecule's free gliding are left out, so the spread isn't the whole error. These are single steps on an ideal face, and not rates of growth.", "celsius": [150, 250, 350], "pressures_Pa": {"precursor": 10, "inhibitor": 100, "co-reactant": 100}}, "surfaces": {"TaN(100)": {"is": "bare cubic TaN(100), distorted", "note": "Real cubic TaN has vacancies. This perfect, thin slab distorts, which lifts one top N in four and lowers the energy by about 0.17 eV for each top Ta. That pattern is this cell's, not a measured one, and an adsorbate can change it.", "work_function_eV": {"r²SCAN+rVV10": 3.34}}, "HfO₂": {"is": "amorphous HfO₂ with 6.7 OH per nm²", "note": "This is one patch of 1.2 nm² of one glass, whose sites differ from each other and from other patches'.", "slab's_band_edges_from_the_vacuum_eV": {"r²SCAN+rVV10": {"highest_filled": -5.69, "lowest_empty": -1.4}, "HSE06-D3(BJ)": {"highest_filled": -6.39, "lowest_empty": -1.07}}}}, "precursor_on_the_clean_surfaces": {"TaN(100)": {"cell": "1.54 nm², 96 atoms before the gas, 3×3 k-points and 510 eV", "doubts": ["Some of these results are doubtful; see the notes after them."], "whole_molecule": {"held_by": "1 bond between its Hf and the face's N and 3 bonds between its N and the face's Ta", "shortest_distances_Å": {"its Hf to the face's N": 2.03, "its N to the face's Ta": 2.22}, "its_most_stretched_bond": "Hf–N, by 14%", "bader_charge_of_the_bound_molecule_e": -0.27, "binding_energy_eV": {"r²SCAN+rVV10": -4.35, "rev-vdW-DF2": -3.4, "optB88-vdW": -3.75, "spread": "0.95 eV (22%)"}, "vibrations": "calculated", "desorption": {"log10_rate_constant_per_second": {"r²SCAN+rVV10": [-26.6, -16.9, -10.4], "rev-vdW-DF2": [-15.3, -7.8, -2.7], "optB88-vdW": [-19.4, -11.1, -5.5], "spread": [11.3, 9.1, 7.7]}}}, "fastest_reaction_by_r²SCAN+rVV10_at_250_C": {"equation": "Hf(NMe₂)₄ → C₈H₂₃HfN₄* + H*, by C–H scission, on the face's metal atoms", "doubts": ["Its top is the highest structure on the lowest way through all that DFT's search calculated, and may be no true saddle.", "Some of these results are doubtful; see the notes after them."], "sort": "scission of one of its C–H bonds on the face's metal atoms", "lengths_at_its_top_Å": {"C–H, parting": 1.41}, "bader_charge_of_the_gas's_atoms_at_its_end_e": -1.15, "reaction_energy_eV": {"r²SCAN+rVV10": -4.74, "rev-vdW-DF2": -3.88, "optB88-vdW": -4.1, "spread": "0.86 eV (18%)"}, "vibrations": "calculated", "notes_on_the_results": {"doubts": ["An approximate top stands in for its transition state, so its rate is rough. By r²SCAN+rVV10 at 250 °C its H could return within a second, so its rate holds only if that H is carried off.", "Its reaction energy is that of a lower form of the product, to which no way was calculated."]}}, "other_reactions": [{"equation": "Hf(NMe₂)₄ → Hf(NMe₂)₃* + NMe₂*", "r²SCAN+rVV10": {"reaction_energy_eV": -4.38}, "notes_on_the_results": {"doubts": ["At 250 °C its product mostly falls back."]}}, {"equation": "Hf(NMe₂)₄ → C₈H₂₃HfN₄* + H*, by C–H scission, with the H going to the face's N", "no_result": "DFT followed it, but its top, its product or its rate was unsound, so its values are left out. As calculated it wasn't clearly faster than those that are given, though it might be."}], "notes_on_the_results": {"doubts": ["The face has rearranged under the bound molecule, in that 2 of its Ta–N bonds parted. The binding includes that, and no barrier to it was searched for.", "The single point of the bound molecule has a force of 0.12 eV/Å, where the run that made its structure had 0.02. That run had no spin, and the single point has moments."]}}, "HfO₂": {"cell": "1.19 nm², 105 atoms before the gas, 1×1 k-points and 540 eV", "doubts": ["Some of these results are doubtful; see the notes after them."], "whole_molecule": {"held_by": "1 bond between its Hf and the face's O, 1 bond between its N and the face's Hf and 1 hydrogen bond between its N and the face's H", "shortest_distances_Å": {"its Hf to the face's O": 2.13, "its N to the face's Hf": 2.33, "its N to the face's H": 1.88}, "its_most_stretched_bond": "Hf–N, by 11%", "bader_charge_of_the_bound_molecule_e": 0.07, "binding_energy_eV": {"r²SCAN+rVV10": -2.19, "rev-vdW-DF2": -1.83, "optB88-vdW": -2.14, "HSE06-D3(BJ)": -2.18, "ωB97M-V": -2.24, "spread": "0.41 eV (19%)"}, "vibrations": "calculated", "desorption": {"log10_rate_constant_per_second": {"r²SCAN+rVV10": [-2.5, 2.2, 5.5], "rev-vdW-DF2": [1.7, 5.7, 8.3], "optB88-vdW": [-1.9, 2.7, 5.9], "HSE06-D3(BJ)": [-2.4, 2.3, 5.5], "ωB97M-V": [-3.2, 1.7, 5.0], "spread": [4.9, 4.0, 3.3]}}}, "fastest_reaction_by_r²SCAN+rVV10_at_250_C": {"equation": "O–H* + Hf(NMe₂)₄ → O–Hf(NMe₂)₃* + HNMe₂", "doubts": ["Some of these results are doubtful; see the notes after them."], "sort": "exchange of its NMe₂ with the face's O–H", "lengths_at_its_top_Å": {"O–H, parting": 1.1, "H–N, forming": 1.5, "Hf–O, forming": 2.56}, "desorption_barrier_of_the_by_product_eV": {"r²SCAN+rVV10": 1.08, "rev-vdW-DF2": 0.94, "optB88-vdW": 1.08, "HSE06-D3(BJ)": 0.92, "ωB97M-V": 1.17, "spread": "0.25 eV (23%)"}, "vibrations": "calculated and estimated", "notes_on_the_results": {"doubts": ["Another proposed path, which might be lower, came to nothing in DFT."]}}, "other_reactions": [{"equation": "Hf(NMe₂)₄ → HfC₈H₂₄N₄(H)*, with what it took from the face in brackets", "no_result": "DFT followed it, but its top, its product or its rate was unsound, so its values are left out. As calculated it wasn't clearly faster than those that are given, though it might be."}, {"equation": "Hf(NMe₂)₄ → Hf(NMe₂)₃* + NMe₂*", "no_result": "DFT followed it, but its top, its product or its rate was unsound, so its values are left out. As calculated it wasn't clearly faster than those that are given, though it might be."}], "notes_on_the_results": {"doubts": ["The face has rearranged under the bound molecule, in that 1 of its Hf–O bonds parted. The binding includes that, and no barrier to it was searched for."]}}}, "inhibitor_on_the_clean_surfaces": {"HfO₂": {"cell": "1.19 nm², 105 atoms before the gas, 1×1 k-points and 540 eV", "whole_molecule": {"held_by": "1 bond between its N and the face's Hf", "shortest_distances_Å": {"its N to the face's Hf": 2.64}, "its_most_stretched_bond": "Si–N, by 5%", "bader_charge_of_the_bound_molecule_e": 0.03, "binding_energy_eV": {"r²SCAN+rVV10": -1.23, "rev-vdW-DF2": -0.95, "optB88-vdW": -1.27, "HSE06-D3(BJ)": -1.35, "ωB97M-V": -1.39, "spread": "0.44 eV (36%)"}, "vibrations": "calculated", "desorption": {"log10_prefactor_per_second_at_250_C": 19.9, "log10_rate_constant_per_second": {"r²SCAN+rVV10": [6.8, 9.3, 11.0], "rev-vdW-DF2": [10.1, 12.0, "at once"], "optB88-vdW": [6.4, 9.0, 10.7], "HSE06-D3(BJ)": [5.3, 8.1, 10.0], "ωB97M-V": [5.0, 7.8, 9.7], "spread": [5.1, 4.2, null]}}}, "fastest_reaction_by_r²SCAN+rVV10_at_250_C": {"equation": "O–H* + SiMe₂(NMe₂)₂ → O–SiMe₂(NMe₂)* + HNMe₂", "sort": "exchange of its NMe₂ with the face's O–H", "lengths_at_its_top_Å": {"O–H, parting": 1.02, "H–N, forming": 1.61, "Si–O, forming": 2.42}, "reaction_energy_with_the_by_product_in_the_gas_eV": {"r²SCAN+rVV10": -1.39, "rev-vdW-DF2": -1.27, "optB88-vdW": -1.4, "HSE06-D3(BJ)": -1.47, "ωB97M-V": -1.35, "spread": "0.20 eV (14%)"}, "desorption_barrier_of_the_by_product_eV": {"r²SCAN+rVV10": 0.76, "rev-vdW-DF2": 0.74, "optB88-vdW": 0.87, "HSE06-D3(BJ)": 0.85, "ωB97M-V": 0.75, "spread": "0.13 eV (17%)"}, "vibrations": "calculated", "log10_prefactor_per_second_at_250_C": 11.0}, "other_reactions": [{"equation": "SiMe₂(NMe₂)₂ → SiMe₂(NMe₂)* + NMe₂*", "doubts": ["Some of these results are doubtful; see the notes after them."], "r²SCAN+rVV10": {"reaction_energy_eV": -0.83}, "notes_on_the_results": {"doubts": ["At 250 °C its product mostly falls back.", "Its reaction energy is that of a lower form of the product, to which no way was calculated."]}}]}}, "inhibitor_layers": {"TaN(100)": {"form": "a layer of SiC₄H₁₂N and C₂H₆N from SiMe₂(NMe₂)₂, held by Si–N and N–Ta bonds (SiMe₂(NMe₂)₂ → SiC₄H₁₂N* + C₂H₆N*)", "doubts": ["Some of these results are doubtful; see the notes after them."], "molecules_in_the_cell": 2, "molecules_per_nm2": 1.3, "height_Å": 4.0, "bonds_to_the_face_of_its_largest_fragment": {"Si–N": {"for_each_molecule": 1.0, "mean_Å": 1.73}, "N–Ta": {"for_each_molecule": 1.0, "mean_Å": 2.4}}, "share_of_the_face_hidden_from_above": 0.8, "widest_opening_from_above_Å": 3.5, "widest_opening_with_one_missing_Å": 6.9, "energy_of_adding_the_first_eV": {"r²SCAN+rVV10": -2.71, "rev-vdW-DF2": -2.25, "optB88-vdW": -2.48, "spread": "0.46 eV (17%)"}, "loss_by_heat": {"equation": "C₄H₁₂NSi* → CH₃* + C₃H₉NSi*", "doubts": ["Only the scission of one of each molecule's Si–C bonds was searched. Its other bonds may part far sooner.", "Some of these results are doubtful; see the notes after them."], "reaction_energy_eV": {"r²SCAN+rVV10": 0.35, "rev-vdW-DF2": 0.48, "optB88-vdW": 0.48, "spread": "0.13 eV (37%)"}, "vibrations": "calculated and estimated", "log10_rate_of_crossing_its_top_per_molecule_per_second": {"r²SCAN+rVV10": [-5.2, -1.8, 0.6], "rev-vdW-DF2": [-4.1, -0.9, 1.3], "optB88-vdW": [-5.1, -1.7, 0.7], "spread": [1.1, 0.9, 0.7]}, "notes_on_the_results": {"doubts": ["By r²SCAN+rVV10 at 250 °C its product mostly falls back, so its rate of crossing is an upper limit on its decomposing by this path.", "In C₄H₁₂NSi* → CH₃* + C₃H₉NSi* nothing was followed to the gas. Its products lie where the path ended, which may be far above their lowest places. So the molecule may decompose nearly as fast as it crosses that top."]}}, "notes_on_the_results": {"doubts": ["The program warned of the clean slab (uncompensated moments).", "The program warned of the cell with 1 molecule (changed order).", "The single point of the cell with 2 molecules lies 0.05 eV below its relaxation's last energy, so the two are in unlike electronic states.", "The program warned of the cell with 2 molecules (changed order).", "The program warned of the cell with 3 molecules (density in vacuum)."]}}, "HfO₂": {"form": "a layer of SiC₄H₁₂N from SiMe₂(NMe₂)₂, held by Si–O bonds, in place of some of the face's H (SiMe₂(NMe₂)₂ + H* → SiC₄H₁₂N* + C₂H₇N)", "molecules_in_the_cell": 2, "molecules_per_nm2": 1.7, "height_Å": 3.8, "bonds_to_the_face": {"Si–O": {"for_each_molecule": 1.0, "mean_Å": 1.63}}, "hydrogen_bonds": {"the face's O–H to its N": {"for_each_molecule": 1.0, "mean_Å": 1.73}}, "share_of_the_face_hidden_from_above": 0.65, "widest_opening_from_above_Å": 3.9, "widest_opening_with_one_missing_Å": 8.4, "face's_protons_left_in_the_cell": {"O–H": 6}, "energy_of_adding_the_first_eV": {"r²SCAN+rVV10": -1.39, "rev-vdW-DF2": -1.26, "optB88-vdW": -1.4, "HSE06-D3(BJ)": -1.47, "ωB97M-V": -1.35, "spread": "0.21 eV (15%)"}, "loss_by_heat": {"equation": "C₄H₁₂NOSi* + H* → C₄H₁₃NOSi", "note": "In r²SCAN+rVV10 its top is crossed far faster than this, and the rate is set by the escape of what leaves.", "reaction_energy_with_the_by_product_adsorbed_eV": {"r²SCAN+rVV10": 0.96, "rev-vdW-DF2": 1.02, "optB88-vdW": 0.99, "HSE06-D3(BJ)": 0.99, "ωB97M-V": 0.86, "spread": "0.16 eV (17%)"}, "reaction_energy_with_the_by_product_in_the_gas_eV": {"r²SCAN+rVV10": 2.64, "rev-vdW-DF2": 2.44, "optB88-vdW": 2.71, "HSE06-D3(BJ)": 2.67, "ωB97M-V": 2.68, "spread": "0.27 eV (10%)"}, "vibrations": "calculated", "log10_rate_per_molecule_per_second": {"r²SCAN+rVV10": [-11.4, -5.6, -1.7], "rev-vdW-DF2": [-9.0, -3.6, 0.0], "optB88-vdW": [-12.2, -6.2, -2.2], "HSE06-D3(BJ)": [-11.7, -5.9, -1.9], "ωB97M-V": [-11.9, -6.0, -2.0], "spread": [3.2, 2.6, 2.2]}}, "loss_by_H₂O": {"equation": "C₄H₁₂NOSi* + H₂O → C₄H₁₃NOSi + OH*", "note": "In r²SCAN+rVV10 its top is crossed far faster than this, and the rate is set by the escape of what leaves.", "reaction_energy_with_the_by_product_adsorbed_eV": {"r²SCAN+rVV10": -0.1, "rev-vdW-DF2": -0.01, "optB88-vdW": -0.12, "HSE06-D3(BJ)": -0.01, "ωB97M-V": -0.11, "spread": "0.11 eV (110%)"}, "reaction_energy_with_the_by_product_in_the_gas_eV": {"r²SCAN+rVV10": 0.99, "rev-vdW-DF2": 0.94, "optB88-vdW": 1.13, "HSE06-D3(BJ)": 1.14, "ωB97M-V": 1.01, "spread": "0.20 eV (20%)"}, "vibrations": "calculated", "log10_rate_per_molecule_per_second": {"r²SCAN+rVV10": [-3.0, -0.9, 0.6], "rev-vdW-DF2": [-2.5, -0.4, 0.9], "optB88-vdW": [-4.8, -2.3, -0.6], "HSE06-D3(BJ)": [-4.9, -2.4, -0.7], "ωB97M-V": [-3.3, -1.1, 0.4], "spread": [2.4, 2.0, 1.6]}}}}, "precursor_on_a_full_layer": {"TaN(100)": {"note": "These take the layer as given, though r²SCAN+rVV10 doesn't show it to stay at 350 °C.", "cell": "1.54 nm², with 150 atoms in the slab and its layer, 3×3 k-points and a cutoff of 510 eV", "not_searched": ["The clean face's reaction Hf(NMe₂)₄ → C₈H₂₃HfN₄* + H*, by C–H scission, with the H going to the face's N wasn't searched here.", "The products of scission of its Hf–NMe₂ bond didn't keep their bonds as DFT relaxed them."], "whole_molecule": {"held_by": "no bond or hydrogen bond, going by distances", "shortest_distances_Å": {"its H to the face's Ta": 2.53}, "height_of_its_Hf_above_the_undisturbed_layer's_highest_heavy_atom_Å": 2.6, "bader_charge_of_the_bound_molecule_e": -0.02, "binding_energy_eV": {"r²SCAN+rVV10": -0.87, "rev-vdW-DF2": -0.74, "optB88-vdW": -1.04, "spread": "0.30 eV (34%)"}, "vibrations": "estimated", "desorption": {"log10_prefactor_per_second_at_250_C": 19.1, "log10_rate_constant_per_second": {"r²SCAN+rVV10": [10.0, 11.8, 12.9], "rev-vdW-DF2": [11.7, "at once", "at once"], "optB88-vdW": [8.0, 11.6]}}}, "fastest_reaction_by_r²SCAN+rVV10_at_250_C": {"equation": "Hf(NMe₂)₄ → C₈H₂₃HfN₄* + H*, by C–H scission, on the face's metal atoms", "doubts": ["Some of these results are doubtful; see the notes after them."], "sort": "scission of one of its C–H bonds on the face's metal atoms", "lengths_at_its_top_Å": {"C–H, parting": 1.96}, "vibrations": "estimated", "log10_prefactor_per_second_at_250_C": 12.5, "notes_on_the_results": {"doubts": ["By r²SCAN+rVV10 at 250 °C its H could return within a second, so its rate holds only if that H is carried off.", "Its product has a HfC₈H₂₃N₄ with no bond to the face or the layer. Whether that would stay wasn't calculated.", "The single point of the reaction's top lies 0.20 eV below the run that made its structure, so the two are probably in different electronic states."]}}}, "HfO₂": {"cell": "1.19 nm², with 139 atoms in the slab and its layer, 1×1 k-points and a cutoff of 540 eV", "not_searched": ["The clean face's reaction Hf(NMe₂)₄ → Hf(NMe₂)₃* + NMe₂* wasn't searched here."], "whole_molecule": {"held_by": "no bond or hydrogen bond, going by distances", "shortest_distances_Å": {"its Hf to an inhibitor's H": 3.09}, "height_of_its_Hf_above_the_undisturbed_layer's_highest_heavy_atom_Å": 0.4, "bader_charge_of_the_bound_molecule_e": 0.01, "binding_energy_eV": {"r²SCAN+rVV10": -0.91, "rev-vdW-DF2": -0.74, "optB88-vdW": -1.16, "HSE06-D3(BJ)": -1.03, "ωB97M-V": -1.04, "spread": "0.42 eV (46%)"}, "vibrations": "estimated", "desorption": {"log10_prefactor_per_second_at_250_C": 19.1, "log10_rate_constant_per_second": {"r²SCAN+rVV10": [9.6, 11.4, 12.7], "rev-vdW-DF2": [11.6, 13.0, "at once"], "optB88-vdW": [6.6, 9.0, 10.6], "HSE06-D3(BJ)": [8.2, 10.3, 11.7], "ωB97M-V": [8.0, 10.1, 11.6], "spread": [5.0, 4.0, null]}}}, "other_reactions": [{"equation": "Hf(NMe₂)₄ → HfC₈H₂₄N₄(H)*, with what it took from the face in brackets", "doubts": ["Some of these results are doubtful; see the notes after them."], "notes_on_the_results": {"doubts": ["At 250 °C its product mostly falls back.", "Its product has a HfC₈H₂₅N₄ with no bond to the face or the layer. Whether that would stay wasn't calculated."]}}, {"equation": "O–[C₄H₁₂NSi]* + Hf(NMe₂)₄ → O–Hf(NMe₂)₃* + [C₄H₁₂NSi]NMe₂, where the inhibitor's group is in square brackets", "doubts": ["Some of these results are doubtful; see the notes after them."], "r²SCAN+rVV10": {"reaction_energy_with_the_by_product_in_the_gas_eV": -0.34}, "notes_on_the_results": {"doubts": ["Its saddle wasn't followed down to the reactants and the products.", "Other bonds changed too, or an inhibitor was pushed up, and the energies include that."]}}]}}, "precursor_on_a_layer_with_one_molecule_missing": {"HfO₂": {"cell": "1.19 nm², with 122 atoms in the slab and its layer, 1×1 k-points and a cutoff of 540 eV", "not_searched": ["The clean face's reaction Hf(NMe₂)₄ → Hf(NMe₂)₃* + NMe₂* wasn't searched here."], "whole_molecule": {"held_by": "hydrogen bonding of its N to the face's H", "shortest_distances_Å": {"its N to the face's H": 1.82}, "height_of_its_Hf_above_the_undisturbed_layer's_highest_heavy_atom_Å": -1.7, "bader_charge_of_the_bound_molecule_e": 0.08, "binding_energy_eV": {"r²SCAN+rVV10": -1.45, "rev-vdW-DF2": -1.22, "optB88-vdW": -1.71, "HSE06-D3(BJ)": -1.71, "ωB97M-V": -1.49, "spread": "0.49 eV (34%)"}, "vibrations": "estimated", "desorption": {"log10_prefactor_per_second_at_250_C": 19.1, "log10_rate_constant_per_second": {"r²SCAN+rVV10": [3.1, 6.2, 8.2], "rev-vdW-DF2": [5.9, 8.4, 10.1], "optB88-vdW": [0.1, 3.7, 6.2], "HSE06-D3(BJ)": [0.0, 3.7, 6.1], "ωB97M-V": [2.7, 5.8, 7.9], "spread": [5.9, 4.7, 4.0]}}}, "fastest_reaction_by_r²SCAN+rVV10_at_250_C": {"equation": "O–H* + Hf(NMe₂)₄ → O–Hf(NMe₂)₃* + HNMe₂", "doubts": ["Some of these results are doubtful; see the notes after them."], "sort": "exchange of its NMe₂ with the face's O–H", "lengths_at_its_top_Å": {"O–H, parting": 1.16, "H–N, forming": 1.38, "Hf–O, forming": 2.03}, "reaction_energy_with_the_by_product_in_the_gas_eV": {"r²SCAN+rVV10": -1.95, "rev-vdW-DF2": -1.66, "optB88-vdW": -2.05, "HSE06-D3(BJ)": -2.17, "ωB97M-V": -2.04, "spread": "0.51 eV (26%)"}, "vibrations": "estimated", "log10_prefactor_per_second_at_250_C": 8.1, "notes_on_the_results": {"doubts": ["Other bonds changed too, or an inhibitor was pushed up, and the energies include that."]}}, "other_reactions": [{"equation": "Hf(NMe₂)₄ → HfC₈H₂₄N₄(H)*, with what it took from the face in brackets, where the product has changes beyond this equation (1 more N–H bond formed with the surface's H)", "doubts": ["Some of these results are doubtful; see the notes after them."], "r²SCAN+rVV10": {"reaction_energy_eV": -3.18}, "notes_on_the_results": {"doubts": ["Other bonds changed too, or an inhibitor was pushed up, and the energies include that."]}}, {"doubts": ["Its top is a structure with a sum of its reacting bonds' lengths held where, in DFT's own scan along that, the force on its spring changed sign.", "Some of these results are doubtful; see the notes after them."], "r²SCAN+rVV10": {"reaction_energy_with_the_by_product_in_the_gas_eV": -0.28}, "notes_on_the_results": {"doubts": ["Its top is a constrained structure, and no saddle.", "Other bonds changed too, or an inhibitor was pushed up, and the energies include that."]}}, {"equation": "Hf(NMe₂)₄ → its products* (H–N formed)", "doubts": ["Some of these results are doubtful; see the notes after them."], "r²SCAN+rVV10": {"reaction_energy_eV": -2.06}, "notes_on_the_results": {"doubts": ["No barrier was found.", "At 250 °C its product mostly falls back.", "That nothing hinders its way from the gas is the learned potential's finding alone.", "Other bonds changed too, or an inhibitor was pushed up, and the energies include that."]}}]}}, "comparison": {"about": "These are calculated steps on ideal slabs, and no forecast of whether or where a film grows, even where the methods agree. A rule that we built on such steps called 22 of 50 published cases of selective deposition rightly (44%), where always saying “no selectivity” gets 25. What follows comes from the same states as the rates above. The precursor's uptake is how often an empty site gains it for at least a second. Where the bound molecule stays that long, every collision is assumed to count, less any that a calculated saddle before that state turns back. Otherwise it's the collisions times the chance of its likeliest reaction that leaves its central atom there. It has a range where a product can fall back or carry that atom off, or where the whole molecule, if it ignored its neighbours, would fill most sites but leaves within a second, as the further step that uses that state up takes a second or no time. Where r²SCAN+rVV10 has a by-product leave within that second, its calculated exit is the further step, and gives no range. By our own criterion the inhibitor stays where a lone molecule takes the layer's form within 100 s at 100 Pa, and then can't return to the gas within a second. A form that loses an H to a metal, or an acidic one to a bare metallic nitride's N or a metal's adsorbed O (whose hop to the metal is assumed), stays instead unless it's over 0.2 eV uphill in free energy, with that H adsorbed or gone as H₂ at 0.1 Pa, and always where we lack the H's energy. The layer is then taken to be complete, unless heat removes one of its molecules, or takes one over the top of a scission on a metal (other than a β hydrogen's), within a second, which may only thin it, and the precursor then has no rate. Nor has it where a form that wouldn't last crosses such a top, or loses one of two fragments other than H, sooner than it returns to the gas. Otherwise, where no form stays the surface is taken to be clean, though a few molecules may still break there, and where only another form does, whose layer wasn't calculated, the precursor has no rate. A layer is full by our own cut-off on what a further molecule gains, and a missing molecule's site is as it was before the inhibitor came. Further bonds, cross-links and reactions of a molecule's leftover ligands are left out, and only a few sorts of loss were searched. A form that has given off a by-product is assumed not to return, though on a hydroxylated oxide it might, by taking a neighbouring OH's proton.", "the_inhibitor's_fate": {"TaN(100)": {"note": "These leave out a possible way of decomposing, which wasn't searched.", "r²SCAN+rVV10": ["stays", "stays", "has no known fate (its layer's energies and a lone molecule's disagree)"]}, "HfO₂": {"r²SCAN+rVV10": ["stays", "stays", "stays"], "rev-vdW-DF2": ["stays", "stays", "stays"], "optB88-vdW": ["stays", "stays", "stays"], "HSE06-D3(BJ)": ["stays", "stays", "stays"], "ωB97M-V": ["stays", "stays", "stays"]}}, "log10_of_the_precursor's_uptake_on_TaN(100)_over_that_on_HfO₂": {"without the inhibitor": {"r²SCAN+rVV10": [0.0, 0.0, 0.0], "rev-vdW-DF2": [0.0, 0.0, 0.2], "optB88-vdW": [0.0, 0.0, 0.0], "spread": [0.0, 0.0, 0.2]}}, "at_250_C": {"the inhibitor": "By r²SCAN+rVV10, on TaN(100) the inhibitor stays, and on HfO₂ it stays. On TaN(100) heat breaks up a better-held molecule of the layer in very roughly 10^2 s (C₄H₁₂NSi* → CH₃* + C₃H₉NSi*, +0.4 eV), though its fragments may rejoin. What that leaves can differ from the calculated gap. On TaN(100) the layer may decompose far sooner than calculated, by a scission that wasn't searched. On TaN(100) each of its molecules keeps a reactive group on its Si, whose further reactions are left out. On TaN(100) no rate is given for the layer's loss by H₂O. On HfO₂ H₂O removes a better-held molecule of the layer in about 10^1 s (C₄H₁₂NOSi* + H₂O → C₄H₁₃NOSi + OH*, +1.0 eV). What that leaves can differ from the calculated gap. On HfO₂ one more molecule would still lower the free energy, by about 0.7 eV, so a real layer may be denser, and may block better. On HfO₂ each of its molecules keeps a reactive group on its Si, whose further reactions are left out. By rev-vdW-DF2 and optB88-vdW, on TaN(100) it has no known fate (its layer's energies and a lone molecule's disagree). The film's own surface is like HfO₂, so in this model further doses of the inhibitor would fare on the film as they do there.", "without the inhibitor": "By r²SCAN+rVV10, on TaN(100) the precursor binds by 4.3 eV and stays, and is assumed to be taken up at every collision, which is an upper limit, as any barrier on its way in is left out. On TaN(100) the face has to rearrange to reach its bound state. On HfO₂ the precursor is taken up by reacting (O–H* + Hf(NMe₂)₄ → O–Hf(NMe₂)₃* + HNMe₂), at about 10^4 s⁻¹. Its calculated uptake is within tenfold on the two by all 3 methods. It's over 1 s⁻¹ on both by all 3 methods."}}, "run_times": {"about": "Measured hours of all the calculations that this pair draws on, most of which other records share. A card is a GPU.", "programs": ["dft", "dft", "PET-MAD-S 1.6.0", "dft-python", "simple-dftd3 1.7"], "r²SCAN+rVV10": {"core_hours": 6930.53}, "rev-vdW-DF2": {"core_hours": 323.09}, "optB88-vdW": {"core_hours": 346.74}, "HSE06-D3(BJ)": {"core_hours": 99.77, "card_hours": 0.29}, "ωB97M-V": {"core_hours": 176.34, "card_hours": 0.7}, "searches, and other runs": {"core_hours": 1145.88, "card_hours": 0.36}}}